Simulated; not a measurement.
{"material": "Er on Cd₂SeTe(001)", "family": "semiconductors under one contact", "design": {"semiconductor": "Cd2SeTe", "face": "(001)", "contact": "Er"}, "name": "Er on Cd₂SeTe(001)", "semiconductor": "Cd2SeTe", "semiconductor_face": "(001)", "contact": "Er", "contact_structure": "hcp", "contact_space_group": "P6_3/mmc", "spin": "none, so any magnetic order is left out", "terminating_element": null, "segregated_element": null, "method": "Periodic cells of alternating semiconductor and contact, each with two interfaces and its own orientation of the contact, which takes the strain. The learned potential PET-MAD chose each cell's endings and arrangement. Our DFT code then relaxed all but the semiconductor's middle in r²SCAN (PAW, 480 eV). A barrier joins r²SCAN's Fermi level to the bulk's HSE06 band edges through the electrostatic potential in that middle, with spin–orbit coupling in the valence edge. It and the interface energy are means of the cell's two interfaces. The interface energy is against the bulk semiconductor and the strained contact, whose strain energy is the learned potential's, at the chemical potentials given, which are in the middle of any range that is left free, and against the pure element for any added atoms. That with no reservoir has each cell at the potentials that favour it least, of those that the two crystals allow with the difference between the two mixed elements held as given. A relaxation has settled once its forces are under 0.12 eV/Å and the next step promises under 0.03 eV, or once they are under 0.35 eV/Å and two steps have gained under 0.03 eV.", "check_against_measurements": {"summary": "The calculated electron barriers were compared with 84 published values, for cleanly laid metals and a few silicides on 16 semiconductors, and their difference between two semiconductors under one contact was 0.42 eV off (root mean square), or 0.38 eV without two partly finished cases. Diamond, SiC, GaN and ZnO were then set aside, as their barriers had been 0.6 to 1.2 eV off in separate checks of changing the contact, and on the other eleven it was 0.30 eV off, against 0.58 eV for predicting none, with barriers that were 0.16 eV too low on average, and nearly 0.4 eV on ZnS, ZnTe and CdTe. The difference between two contacts on one III–V crystal was worse than predicting none, and so was that between two nitrides or other such compounds on Si or Ge. On Ge, counting a later comparison, six of the seven contacts that were calculated under 0.35 eV measure 0.49 to 0.60. The ordered alloys, InAs, GaSb, AlSb, AlP, BP, BAs, BeTe, CdSe, the polar faces of CdS, compound contacts on any of these but Si and Ge, hole barriers, interface energies and the effect of changing the face are unchecked.", "properties": {"electron barrier": {"bar": "missed, with an error in a change of 0.42 eV, against a bar of 0.40 and 1.50 for predicting no change, once two partly finished cases are counted", "least_change_taken_as_resolved": "0.45 eV"}}, "failed": {"a barrier's change between two contacts on one III–V crystal": "an error in a change of 0.22 eV, against a bar of 0.40 and 0.17 for predicting no change", "a barrier's change between two nitrides or other such compounds on Si or Ge": "an error in a change of 0.36 eV, against a bar of 0.40 and 0.26 for predicting no change"}}, "known_limit": "Where our DFT code holds a lanthanide's 4f shell in the core, it uses pslibrary's PAW files with an added f projector. That projector was set by agreement with VASP, so a repeat in VASP isn't wholly independent.", "notes": ["the 4f electrons of Er are held in the core, as for a trivalent atom", "every interface is clean and at 0 K; the search lets the outer 3 to 4 Å of each crystal mix, which for a reactive metal can take up most or all of the contact, as that may be only 11 Å thick", "the search is short and can miss the lowest arrangement, and the barriers have no image lowering or band bending", "the k-mesh is shifted to leave out the zone's centre, so states at a band's very edge aren't sampled; a negative barrier means that the Fermi level lies in the band, and its size is rough", "VASP supplied the band edges' small steps from the k-mesh to the true extrema, and the spin–orbit shift", "the learned potential was given Y in place of Er", "the two mixed elements' chemical potentials differ as the energies of formation of CdSe and CdTe do, or as nearly as the contact allows", "Cd₂SeTe is an ordered crystal, which stands for the alloy with equal parts", "a parent compound's calculated gap is 0.2 to 0.4 eV too narrow, so this crystal's is probably narrower than the real alloy's"], "caution": "Some of these results are doubtful; see the notes after them.", "electron_barrier_eV": -0.22, "hole_barrier_eV": 1.31, "hse06_band_gap_eV": 1.1, "interface_energy_J_per_m2": -2.79, "interface_energy_with_no_reservoir_J_per_m2": -2.28, "values_are": "means over the cells", "cells_without_a_result": 0, "barrier_standard_error_eV": 0.21, "barrier_standard_error_is": "from the difference between a cell's two interfaces", "chemical_potentials_against_the_elements_eV": {"Cd": -0.55, "Se": -0.95, "Te": -0.55, "Er": 0.0}, "cells": [{"contact_face": "(0001)", "contact_strains_percent": [6.6, 2.5], "area_angstrom2": 60.8, "formula": "Cd27Er28Se18Te16", "electron_barrier_eV": -0.22, "hole_barrier_eV": 1.31, "interface_energy_J_per_m2": -2.79, "rough_electron_barriers_at_the_semiconductors_upper_and_lower_faces_from_the_field_in_its_middle_eV": [-0.43, 0.0], "depth_of_the_deepest_atom_whose_bonding_differs_from_the_bulks_angstrom": 4.7, "k_mesh": [4, 4, 1], "largest_force_eV_per_angstrom": 0.079, "relaxation_settled": true, "thickest_mixed_layer_angstrom": 6.1, "contact_atoms": 28, "contact_atoms_over_3.6_angstrom_from_the_semiconductors": 7, "structure_from_the_learned_potential": {"lattice_angstrom": [[4.5, 4.501, 0.0], [-9.0, 4.501, 0.0], [2.557, -0.512, 44.995]], "species": ["Er", "Er", "Er", "Er", "Er", "Se", "Se", "Se", "Te", "Er", "Er", "Er", "Te", "Se", "Er", "Cd", "Te", "Cd", "Er", "Te", "Cd", "Cd", "Cd", "Cd", "Se", "Se", "Se", "Cd", "Cd", "Cd", "Te", "Te", "Te", "Cd", "Cd", "Cd", "Se", "Se", "Se", "Cd", "Cd", "Cd", "Te", "Te", "Te", "Cd", "Cd", "Cd", "Se", "Se", "Se", "Cd", "Cd", "Cd", "Te", "Te", "Te", "Cd", "Cd", "Cd", "Cd", "Se", "Se", "Se", "Cd", "Cd", "Er", "Er", "Er", "Te", "Er", "Te", "Se", "Se", "Er", "Er", "Er", "Er", "Te", "Er", "Er", "Er", "Er", "Er", "Er", "Er", "Er", "Er", "Er"], "cartesian_positions_angstrom": [[-0.29, 4.938, -18.962], [-1.238, 1.341, -18.88], [-7.48, 3.091, -18.719], [-3.832, 3.953, -18.668], [2.347, 2.281, -18.628], [0.73, 0.682, -16.954], [-5.436, 2.466, -16.759], [-4.545, 6.015, -16.805], [-1.557, 3.438, -16.438], [1.283, 5.34, -15.98], [-3.684, 7.862, -14.889], [-4.212, 4.039, -14.724], [2.547, 3.772, -13.76], [-6.496, 4.833, -13.344], [-0.081, 4.858, -12.626], [-1.929, 2.264, -13.222], [-2.938, 5.786, -12.693], [0.002, 2.018, -11.218], [-6.835, 3.642, -10.85], [-4.05, 2.465, -10.596], [-6.214, 6.927, -10.695], [-0.314, 0.006, -9.281], [-4.239, 5.316, -9.372], [0.017, 4.31, -9.403], [-6.767, 4.42, -7.952], [2.112, 4.495, -7.693], [-2.198, 4.545, -7.833], [-2.25, 6.751, -6.324], [-6.75, 6.751, -6.324], [-2.25, 2.25, -6.324], [0.0, 6.751, -4.631], [-4.5, 6.751, -4.631], [0.0, 2.25, -4.631], [-4.5, 4.501, -2.94], [0.0, 0.0, -2.94], [0.0, 4.501, -2.94], [-6.75, 4.501, -1.47], [2.25, 4.501, -1.47], [-2.25, 4.501, -1.47], [-2.25, 6.751, 0.0], [-6.75, 6.751, 0.0], [-2.25, 2.25, 0.0], [0.0, 6.751, 1.693], [-4.5, 6.751, 1.693], [0.0, 2.25, 1.693], [-4.5, 4.501, 3.384], [0.0, 0.0, 3.384], [0.0, 4.501, 3.384], [-6.75, 4.501, 4.854], [2.25, 4.501, 4.854], [-2.25, 4.501, 4.854], [-2.25, 6.751, 6.324], [-6.75, 6.751, 6.324], [-2.25, 2.25, 6.324], [-0.042, 7.011, 8.093], [-4.483, 6.688, 8.147], [0.006, 2.269, 7.916], [0.306, 4.583, 9.397], [-9.085, 4.571, 9.602], [-4.038, 5.336, 10.698], [-1.499, 7.215, 10.754], [-7.398, 5.436, 11.597], [2.281, 4.715, 11.186], [-1.058, 3.685, 11.578], [-3.466, 2.498, 12.301], [-4.299, 7.669, 12.823], [1.123, 3.181, 13.26], [-5.564, 4.559, 13.427], [-2.09, 5.426, 13.395], [-0.949, 0.738, 14.78], [-3.429, 2.302, 15.364], [-6.5, 6.4, 15.715], [-0.414, 4.261, 15.446], [-1.803, 7.331, 15.617], [0.054, 2.229, 17.457], [-4.23, 7.85, 17.131], [-5.374, 4.549, 17.758], [-1.752, 5.365, 17.711], [-3.036, 2.37, 18.303], [-4.996, 2.609, 20.73], [-1.302, 3.514, 20.666], [-7.648, 5.241, 20.437], [-3.974, 6.265, 20.47], [2.24, 4.349, 20.162], [-3.397, 4.19, 23.481], [0.241, 5.023, 23.392], [-6.134, 6.833, 23.287], [-2.566, 7.719, 23.425], [-0.756, 1.409, 23.266]]}, "structure_relaxed_in_r2scan": {"lattice_angstrom": [[4.5, 4.501, 0.0], [-9.0, 4.501, 0.0], [2.529, -0.529, 44.711]], "species": ["Er", "Er", "Er", "Er", "Er", "Se", "Se", "Se", "Te", "Er", "Er", "Er", "Te", "Se", "Er", "Cd", "Te", "Cd", "Er", "Te", "Cd", "Cd", "Cd", "Cd", "Se", "Se", "Se", "Cd", "Cd", "Cd", "Te", "Te", "Te", "Cd", "Cd", "Cd", "Se", "Se", "Se", "Cd", "Cd", "Cd", "Te", "Te", "Te", "Cd", "Cd", "Cd", "Se", "Se", "Se", "Cd", "Cd", "Cd", "Te", "Te", "Te", "Cd", "Cd", "Cd", "Cd", "Se", "Se", "Se", "Cd", "Cd", "Er", "Er", "Er", "Te", "Er", "Te", "Se", "Se", "Er", "Er", "Er", "Er", "Te", "Er", "Er", "Er", "Er", "Er", "Er", "Er", "Er", "Er", "Er"], "cartesian_positions_angstrom": [[-0.246, 4.923, -18.928], [-1.246, 1.317, -18.851], [-7.476, 3.072, -18.727], [-3.805, 3.931, -18.625], [2.354, 2.328, -18.516], [0.749, 0.639, -16.978], [-5.454, 2.501, -16.729], [-4.514, 6.01, -16.769], [-1.546, 3.428, -16.386], [1.199, 5.383, -15.975], [-3.697, 7.892, -14.901], [-4.248, 4.057, -14.701], [2.517, 3.776, -13.881], [-6.501, 4.829, -13.374], [-0.047, 4.865, -12.572], [-1.945, 2.274, -13.258], [-2.863, 5.818, -12.77], [0.038, 2.017, -11.236], [-6.828, 3.708, -10.847], [-4.123, 2.482, -10.563], [-6.14, 6.91, -10.806], [-0.337, -0.024, -9.286], [-4.202, 5.323, -9.349], [-0.051, 4.278, -9.422], [-6.794, 4.432, -7.964], [2.083, 4.487, -7.692], [-2.191, 4.524, -7.75], [-2.25, 6.751, -6.324], [-6.75, 6.751, -6.324], [-2.25, 2.25, -6.324], [0.0, 6.751, -4.631], [-4.5, 6.751, -4.631], [0.0, 2.25, -4.631], [-4.5, 4.501, -2.94], [0.0, 0.0, -2.94], [0.0, 4.501, -2.94], [-6.75, 4.501, -1.47], [2.25, 4.501, -1.47], [-2.25, 4.501, -1.47], [-2.25, 6.751, 0.0], [-6.75, 6.751, 0.0], [-2.25, 2.25, 0.0], [0.0, 6.751, 1.693], [-4.5, 6.751, 1.693], [0.0, 2.25, 1.693], [-4.5, 4.501, 3.384], [0.0, 0.0, 3.384], [0.0, 4.501, 3.384], [-6.75, 4.501, 4.854], [2.25, 4.501, 4.854], [-2.25, 4.501, 4.854], [-2.25, 6.751, 6.324], [-6.75, 6.751, 6.324], [-2.25, 2.25, 6.324], [-0.029, 6.989, 8.102], [-4.485, 6.691, 8.152], [0.008, 2.266, 7.931], [0.313, 4.562, 9.448], [-9.05, 4.577, 9.638], [-4.006, 5.271, 10.724], [-1.496, 7.151, 10.82], [-7.41, 5.412, 11.715], [2.303, 4.696, 11.215], [-1.051, 3.694, 11.656], [-3.451, 2.456, 12.382], [-4.381, 7.622, 12.836], [1.121, 3.204, 13.295], [-5.52, 4.552, 13.477], [-2.127, 5.397, 13.462], [-0.974, 0.768, 14.839], [-3.475, 2.274, 15.413], [-6.512, 6.378, 15.715], [-0.419, 4.276, 15.478], [-1.83, 7.344, 15.605], [0.056, 2.258, 17.48], [-4.255, 7.842, 17.113], [-5.367, 4.547, 17.749], [-1.821, 5.354, 17.693], [-3.012, 2.379, 18.294], [-5.017, 2.639, 20.68], [-1.321, 3.577, 20.601], [-7.629, 5.283, 20.396], [-3.986, 6.34, 20.393], [2.22, 4.365, 20.118], [-3.39, 4.21, 23.324], [0.259, 5.012, 23.223], [-6.119, 6.833, 23.137], [-2.588, 7.718, 23.256], [-0.762, 1.416, 23.106]]}}], "notes_on_the_results": {"notes": ["in cell 1 the two interfaces together are rich in the semiconductor's anions, as the search could choose among a face's endings and add atoms; a real contact with fewer to draw on could have another barrier", "at electron barriers under 0.14 eV the Fermi level is inside r²SCAN's own conduction band, whose electrons may hold the barrier up", "in its cell the two crystals have mixed, so the interface isn't abrupt: the barrier there is that of the mixed layer found, and not of the contact's own crystal and face, and the interface energy includes the heat of that reaction, as far as this thin cell and short search let it go", "the search could add or remove atoms at the chemical potentials given, as if from a reservoir, and the interface energy includes what that gained; had the two crystals been their only source, with pure elements left over or the alloy's proportions shifted, the same cells would give −2.28 J/m², or less if those elements reacted in turn", "the learned potential has this contact's own cell up to 4% from r²SCAN's, so its choice of cells, and the strain energy that the interface energy rests on, are less sure", "along (001) this ordered alloy is a stack of pure planes, and the search tried only three of each face's four endings, so which parent compound's layer meets the contact, and a surplus of up to a plane, may come from that limit or from only a slight preference"]}, "run_times": ["structure search with the learned potential PET-MAD, 2 runs (89 to 141 atoms): 530 to 761 s each on 16 vCPUs (AMD EPYC).", "r²SCAN relaxation in our DFT code (89 atoms): 178 s on 16 vCPUs (Intel Xeon).", "r²SCAN single point in our DFT code (89 atoms): 854 s on 16 vCPUs (AMD EPYC)."]}